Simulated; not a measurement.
{"fragment": "C2H4", "formula": "C2H4", "face": "tetragonal WSi₂(112)", "about": "Part of a network of reactions for the thermal atomic layer deposition of WSi2 on itself. The slab was cut from the crystal at rev-vdW-DF2's lattice (a = 3.226, c = 7.858 Å), and is 8.4 Å thick, with its lowest 57% of atoms held and Si outermost. In rev-vdW-DF2 it had the lowest surface energy of 19 endings of 9 low-index faces that aren't polar, each in its smallest cell, at chemical potentials midway between those of the film's equilibria with its two neighbouring solids. In rev-vdW-DF2's tests of this slab with Cl, CO and an adatom, a finer k-mesh than the energies' moved an energy of adsorption by up to 0.005 eV (0.3%), a wider cell (where the site was the same) by 0.04 eV (2.4%), and more held layers by 0.09 eV (5.5%), where the percentages are of those energies' mean size. Its outer atoms shift off their symmetric places, in patterns that lie within 0.02 eV a cell of one another. The film is taken to be this form of the crystal, though it may grow in another, or be amorphous.", "method": "Plane-wave PAW DFT. rev-vdW-DF2 made the structures and vibrations, from starts that learned potentials proposed, and r²SCAN+rVV10, optB88-vdW and RPBE are single points on those structures. optB88-vdW is close kin to rev-vdW-DF2, so their agreement shows little, and RPBE has no dispersion, so it binds large fragments too weakly. A star marks what is adsorbed. Each fragment is alone in its cell on a clean face, where a film that grows is crowded and rough. Energies are electronic, with no zero-point energy unless they say so. The slab is W24Si60, with its lowest 48 atoms held, in a cell of 1.24 nm² by 25 Å, with a dipole correction. Its k-mesh is 2×2 shifted for structures and 3×3 for energies, which are extrapolated from a Gaussian smearing of 0.2 eV. Each energy had a search for lower electronic states. rev-vdW-DF2's also tested for a magnet, and the other methods have spin only where it found one. Free molecules and solids were relaxed in rev-vdW-DF2 too, in cells and meshes of their own, and each method has one cutoff for them and the slab. Atoms count as bonded within 1.22 times the sum of their covalent radii plus 0.1 Å, and hollows of different stacking aren't told apart. Wavenumbers are with the slab held still, so by the reduced mass the stretch of a bond to one of its atoms is too low, by up to about half where that atom is much the lighter.", "search": "The learned potential PET-MAD relaxed 40 starts, which were made by docking it at random sites. It then tried 16 changes to the lowest. Another learned potential relaxed 96 more starts. DFT relaxed 2 of the proposed structures.", "known_errors": ["Against 9 binding energies of H, O and small molecules on Ru, Rh and Ir, derived from measurements, the mean absolute error was 0.33 eV (29% of the mean size) in rev-vdW-DF2, 0.49 (43%) in r²SCAN+rVV10, 0.33 (29%) in optB88-vdW and 0.29 (25%) in RPBE. In rev-vdW-DF2, all of them were too strong. RPBE's error is mostly that of NH₃ and two alkanes, which it binds too weakly or not at all. In rev-vdW-DF2, 7 differences between them of over 0.2 eV (0.61 on average) were 25% off, and 100% had the right sign. So rev-vdW-DF2 missed our pass mark (0.2 eV and 25%, with differences under 50% off and 85% right in sign). Trends between faces are barely tested. No measured case had a halogen, a precursor or a large ligand, or was on Mo or a compound.", "A random 75 early fragments were searched again, about three times as hard and from another seed. In rev-vdW-DF2 that found a state over 0.1 eV lower (3% of a mean formation energy) in 6 of them, by at most 0.8 eV. The larger ones among them had had about 50 to 65 starts on PET-MAD, where later ones have 112."], "adsorption_energy_eV": {"reaction": "C2H4(g) → C2H4*", "rev-vdW-DF2": -1.39, "r²SCAN+rVV10": -1.61, "optB88-vdW": -1.36, "RPBE": -0.78, "range": "0.83 eV, 65% of their mean size (0.25 eV without RPBE)", "signs": "agree"}, "formation_energy_eV": {"reaction": "2 CH4(g) → C2H4* + 2 H2(g)", "rev-vdW-DF2": 0.96, "r²SCAN+rVV10": 1.0, "optB88-vdW": 0.95, "RPBE": 1.64, "range": "0.69 eV, 61% of their mean size (0.05 eV without RPBE)", "signs": "agree"}, "desorption": {"about": "Whole, by detailed balance with an ideal gas, assuming that every collision sticks with no barrier, on 15 sites a nm². It may react sooner. The adsorbate's atoms vibrate harmonically on a rigid slab, with imaginary modes and those under 50 cm⁻¹ raised to that, which understates the entropy of what is loosely bound.", "°C": [200, 300, 400], "rev-vdW-DF2_zero_point_change_on_adsorbing_eV": 0.07, "free_energy_of_adsorption_at_10_Pa_eV": {"rev-vdW-DF2": [-0.11, 0.15, 0.4], "r²SCAN+rVV10": [-0.33, -0.07, 0.18], "optB88-vdW": [-0.08, 0.18, 0.43], "RPBE": [0.5, 0.76, 1.01]}, "log10_rate_constant_per_s": {"rev-vdW-DF2": [3.0, 5.4, 7.1], "r²SCAN+rVV10": [0.6, 3.5, 5.5], "optB88-vdW": [3.3, 5.7, 7.4], "RPBE": [9.5, 10.8, 11.7], "range": [8.9, 7.3, 6.2], "range_without_RPBE": [2.7, 2.2, 1.9]}}, "in_rev-vdW-DF2": {"bonded": "C to 1 Si (×2)", "bonds_to_the_slab_Å": {"C1–Si(s)": [1.97], "C4–Si(s)": [1.91]}, "own_bonds_Å": {"C1–H2": 1.1, "C1–H3": 1.1, "C1–C4": 1.54, "C4–H5": 1.1, "C4–H6": 1.1}, "bader_charge_e": -1.16, "bader_charges_e": {"C1": -0.59, "H2": 0.01, "H3": 0.02, "C4": -0.63, "H5": 0.01, "H6": 0.02}, "work_function_eV": {"clean": 4.63, "with_it": 4.36}, "largest_move_of_a_slab_atom_Å": 0.53, "wavenumbers_cm-1": "129 153 259 451 556 630 730 949 988 1025 1130 1193 1367 1385 2918 2948 2985 3006", "poses_and_their_eV_above_it_on_the_structures_mesh": [["C to 1 Si (×2)", 0.0], ["C to 1 Si (×2)", 0.19]], "structure_Å": "C1 0.00 0.00 1.40; H2 0.25 1.07 1.44; H3 -0.86 -0.17 2.08; C4 1.21 -0.88 1.77; H5 0.89 -1.82 2.24; H6 1.90 -0.36 2.44; Si(s) -0.77 -0.45 -0.36; Si(s) 2.01 -1.27 0.08"}, "run_times": ["a search for a fragment's poses with the learned potential PET-MAD (90 atoms): 256 s on 16 vCPUs (Intel Xeon).", "relaxations with a learned potential, and not DFT (90 atoms): 12 s on one shared H100.", "rev-vdW-DF2 relaxation of a slab, 3 runs (84 to 90 atoms): 26 to 236 s each on 16 vCPUs (AMD EPYC, Intel Xeon).", "rev-vdW-DF2 single point on a slab, with a search for lower electronic states, 3 runs (84 to 90 atoms): 16 to 335 s each on 16 vCPUs (AMD EPYC, Intel Xeon).", "r²SCAN+rVV10 single point on a slab, with a search for lower electronic states, 2 runs (84 to 90 atoms): 82 to 100 s each on 16 vCPUs (AMD EPYC).", "optB88-vdW single point on a slab, with a search for lower electronic states, 2 runs (84 to 90 atoms): 29 to 67 s each on 16 vCPUs (AMD EPYC).", "RPBE single point on a slab, with a search for lower electronic states, 2 runs (84 to 90 atoms): 19 to 53 s each on 16 vCPUs (AMD EPYC, Intel Xeon).", "rev-vdW-DF2 force constants of an adsorbate by finite differences in the DFT code (90 atoms): 476 s on 16 vCPUs (AMD EPYC)."]}